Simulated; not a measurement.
{"formula": "Ta6Mn7", "space_group": "R-3m", "property": "Bader charges", "method": {"name": "r²SCAN, with Bader's analysis of the density", "program": "our DFT code", "known_error": "In our tests on over 100 crystals, our DFT code's and VASP's mean charges of an element differed by 0.01 e in the median, and by about 0.3 e at most, in perchlorates, where our DFT code's match a calculation with all the electrons."}, "notes": ["Sites are numbered by element in the order of the structure's list, and are given only where an element's atoms differ by 0.05 e or more.", "A Bader charge is not an oxidation state: in a salt it's usually smaller, and in an alloy it also counts how the atoms share the space.", "Our own script averages the atoms' charges, and gives any maximum of the density on a bond between two like atoms of a non-metal or metalloid to those atoms.", "Electrons between the atoms, as in an electride, count as an atom's unless the density has a maximum there.", "The values leave out spin–orbit coupling.", "The remaining notes are on the crystal's structure and ground state.", "r²SCAN can give a metal moments that are too large, or that the real one lacks, and can choose the wrong order."], "caution": "The crystal's structure or ground state is in some doubt; see the notes after the results.", "structure": {"cell": {"a": 4.975, "c": 27.131}, "sites": [["Ta", "6c", 0, 0, 0.1632], ["Ta", "6c", 0, 0, 0.3518], ["Ta", "6c", 0, 0, 0.4525], ["Mn", "3a", 0, 0, 0], ["Mn", "18h", 0.1636, 0.8364, 0.7411]], "relaxed_in": "r²SCAN", "starting_structure": "a calculated one from the Alexandria database"}, "values": {"mean_charges_e": {"Ta": 0.43, "Mn": -0.37}, "charges_of_unlike_sites_e": {"Ta1": 0.38, "Ta2": 0.61, "Ta3": 0.31}, "mean_basin_volumes_Å3": {"Ta": 16.7, "Mn": 13.4}}, "ground_state": {"method": "r²SCAN", "program": "our DFT code", "energy_above_hull_meV_per_atom": 36, "magnetic_order": "antiferromagnetic"}, "notes_on_the_results": {"notes": ["The remaining notes are on the crystal's structure and ground state.", "In its magnetic order, a distortion strains the crystal by up to 0.9% and shifts atoms by up to 0.06 Å, which is averaged out in the structure that is given."]}, "run_times": {"this_property": ["Our DFT code, r²SCAN single point with Bader charges (26 atoms, 240 k-points, spin-polarised): 5.0 min on 16 vCPUs (Intel Xeon)."]}}